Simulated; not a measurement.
{"formula": "NaAg2AsO4", "space_group": "I-42m", "property": "band gap", "method": {"name": "HSE06, without phonons or spin–orbit coupling, but for the values that name the coupling", "program": "dft", "known_error": "In our tests on 80 compounds of Cu or Ag, HSE06 missed the measured gap by 0.35 eV on average, and was usually too narrow."}, "notes": ["Coordinates of k are in the reciprocal axes of the conventional cell."], "values": {"band_gap_eV": 2.23, "gap_type": "indirect", "valence_top_at": "zone-boundary point k = (0.5, 0.5, 0)", "conduction_bottom_at": "Γ", "least_direct_gap_eV": 2.29, "least_direct_gap_at": "Γ", "band_gap_with_spin_orbit_eV": 2.16}, "structure": {"cell": {"a": 4.891, "c": 10.055}, "sites": [["Na", "2a", 0, 0, 0], ["Ag", "4d", 0, 0.5, 0.25], ["As", "2b", 0, 0, 0.5], ["O", "8i", 0.2018, 0.2018, 0.404]], "relaxed_in": "r²SCAN", "starting_structure": "a calculated one, made by putting other elements into a structure from the Materials Project or the Crystallography Open Database and relaxing it with the learned potential PET-OMat"}, "ground_state": {"method": "r²SCAN", "program": "dft", "energy_above_hull_meV_per_atom": 32, "band_gap_eV": 0.99, "magnetic_order": "none"}, "notes_on_the_results": {"notes": ["The gap with spin–orbit coupling is HSE06's, less the 0.07 eV that the coupling takes from the gap in r²SCAN on this structure."]}, "run_times": {"this_property": ["HSE06 single point with band energies (8 atoms, 147 k-points, bands at 5 k-points): 24 s on 16 vCPUs (Intel Xeon).", "r²SCAN+SOC single point with band energies (8 atoms, 128 k-points, with a search for the band edges over many further k-points): 12 s on 16 vCPUs (Intel Xeon).", "Together these used 9.6 vCPU-minutes.", "Of these, the runs added for a study of the band edges with spin–orbit coupling (methods run: r²SCAN+SOC) used 3.2 vCPU-minutes.", "A calculation may also rest on runs that weren't added for it."]}}